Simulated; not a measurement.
{"formula": "AgHgSBr", "space_group": "Pmma", "property": "Seebeck coefficient against doping and temperature", "of": {"carriers": "electrons"}, "method": {"name": "Boltzmann equation at a constant relaxation time, on r²SCAN's bands with spin–orbit coupling and without rVV10", "program": "The DFT code and BoltzTraP2 26.3.1", "known_error": "In our only tests with gaps over 1 eV in r²SCAN, on three oxides and TiCoSb, whose gaps reach 2.2 eV, it fell short of all 14 measured coefficients, typically by a third. Our checks add no k-points between the lines that a note describes, so a value can occasionally be off by several times what they show, above all where many bands cross near an edge, as in a supercell."}, "notes": ["Each mass is that of one parabolic band with as many electrons and the same conductivity or Seebeck coefficient.", "The values without an axis are for grains of all orientations side by side.", "While one sign of carrier conducts, the coefficient depends on how the relaxation time changes with energy, and not on its length. The second set of values has scattering in proportion to the density of states, which in doped crystals missed measurements by more, nearly always falling short, and sometimes had the wrong sign.", "The highest power factor is sought among the dopings of 10¹⁷ to 10²¹ per cm³ that give the coefficient the carriers' own sign, and leave the Fermi level within 0.5 eV of the gap.", "Doping only moves the Fermi level in the static crystal's bands, which is crude at 10²¹ per cm³. Phonon drag and polarons are left out, and whether the crystal can be so doped or so heated isn't calculated.", "The remaining notes are on the crystal's structure and ground state.", "A real form can lie above another if it is made at high pressure or temperature. DFT can also misrank two forms, as r²SCAN puts rutile above anatase, and hcp Co above bcc.", "r²SCAN+rVV10 puts Cu's and Ag's filled d levels too high, so such a compound's gap is typically 0.6 to 1.1 eV too narrow, and can close."], "caution": "Some of these results are doubtful; see the notes after them.", "values": {"net_doping_per_cm3": [1e+18, 1e+19, 1e+20, 1e+21], "seebeck_coefficient_microvolt_per_K": {"300 K": [-353, -168, -47, null], "600 K": [-443, -249, -90, null], "900 K": [-496, -300, -126, null]}, "seebeck_coefficient_with_scattering_by_density_of_states_microvolt_per_K": {"300 K": [-309, -130, -27, null], "600 K": [-395, -204, -56, null], "900 K": [-445, -250, -82, null]}, "seebeck_coefficient_by_axis_microvolt_per_K": {"a": {"300 K": [-353, -168, -48, null], "600 K": [-443, -249, -91, null], "900 K": [-496, -301, -127, null]}, "b": {"300 K": [-354, -169, -48, null], "600 K": [-444, -251, -91, null], "900 K": [-498, -302, -128, null]}, "c": {"300 K": [-353, -168, -46, null], "600 K": [-442, -248, -88, null], "900 K": [-494, -298, -122, null]}}, "conductivity_over_relaxation_time_1e18_per_ohm_m_s": {"300 K": [0.084, 0.83, 7.7, null], "600 K": [0.081, 0.81, 7.5, null], "900 K": [0.078, 0.78, 7.3, null]}, "conductivity_over_relaxation_time_by_axis_1e18_per_ohm_m_s": {"a": {"300 K": [0.11, 1.1, 9.9, null], "600 K": [0.1, 1.0, 9.7, null], "900 K": [0.1, 1.0, 9.4, null]}, "b": {"300 K": [0.065, 0.65, 6.1, null], "600 K": [0.063, 0.63, 6.0, null], "900 K": [0.061, 0.61, 5.8, null]}, "c": {"300 K": [0.079, 0.78, 7.2, null], "600 K": [0.076, 0.76, 7.0, null], "900 K": [0.073, 0.72, 6.7, null]}}, "undoped_seebeck_coefficient_microvolt_per_K": {"900 K": -732}, "undoped_seebeck_coefficient_with_scattering_by_density_of_states_microvolt_per_K": {"900 K": -892}, "undoped_seebeck_coefficient_by_axis_microvolt_per_K": {"a": {"900 K": -808}, "b": {"900 K": -530}, "c": {"900 K": -827}}, "undoped_conductivity_over_relaxation_time_1e18_per_ohm_m_s": {"900 K": 0.00046}, "undoped_conductivity_over_relaxation_time_by_axis_1e18_per_ohm_m_s": {"a": {"900 K": 0.00057}, "b": {"900 K": 0.0004}, "c": {"900 K": 0.00041}}, "undoped_carriers_of_each_sign_per_cm3": {"900 K": 5300000000000000.0}, "fermi_level_above_the_conduction_band_bottom_eV": {"300 K": [-0.04, 0.04, 0.22, null], "600 K": [-0.14, -0.01, 0.21, null], "900 K": [-0.25, -0.07, 0.19, null]}, "conductivity_mass_in_electron_masses": {"300 K": [0.33, 0.34, 0.37, null], "600 K": [0.35, 0.35, 0.37, null], "900 K": [0.36, 0.36, 0.39, null]}, "seebeck_mass_in_electron_masses": {"300 K": [0.33, 0.34, 0.34, null], "600 K": [0.34, 0.34, 0.34, null], "900 K": [0.34, 0.34, 0.34, null]}, "highest_power_factor_over_relaxation_time_1e10_W_per_m_K2_s": {"300 K": 2.4, "600 K": 6.7, "900 K": 12}, "doping_at_that_power_factor_per_cm3": {"300 K": 2e+19, "600 K": 4e+19, "900 K": 8e+19}, "seebeck_coefficient_at_that_power_factor_microvolt_per_K": {"300 K": -131, "600 K": -138, "900 K": -141}, "gap_of_these_bands_eV": 1.64}, "structure": {"cell": {"a": 9.209, "b": 4.711, "c": 9.61}, "sites": [["Ag", "4i", 0.0864, 0, 0.2898], ["Hg", "2b", 0, 0.5, 0], ["Hg", "2f", 0.25, 0.5, 0.7277], ["S", "4j", -0.008, 0.5, 0.7521], ["Br", "2e", 0.25, 0, 0.0109], ["Br", "2e", 0.25, 0, 0.5259]], "relaxed_in": "r²SCAN+rVV10", "starting_structure": "a measured one from the Crystallography Open Database"}, "ground_state": {"method": "r²SCAN+rVV10", "program": "dft", "energy_above_hull_meV_per_atom": 10, "magnetic_order": "none"}, "notes_on_the_results": {"notes": ["The bands have a gap of 1.64 eV, against a gap of 1.64 eV without spin–orbit coupling.", "Within 0.3 eV of their bottom, the conduction bands have minima at Γ (one valley).", "The sums count the calculated bands' states within 1.2 eV of the band edges, with BoltzTraP2's limit on the Fermi function's argument (fd._FD_XMAX) set to 60. For the second set, our script finds the mean squared velocity at each energy in bins of 0.005 meV, on up to eight randomly shifted k-meshes.", "BoltzTraP2 interpolated the bands from 507 k-points that symmetry leaves distinct, and misses further points near the edges by about 1 meV. The crystal's lattice planes lie up to 9.6 Å apart, so each k-point near a band edge was put on a line of 12 across the zone, at right angles to those planes. As a check, the sums were repeated with lines of half as many, and with a Fourier series that is smoother from one line to the next, each time with other random shifts. That changes the given tables of Seebeck coefficients and conductivities by 1% or less, with a coefficient's size taken as at least 86 μV/K and at most 500.", "The undoped values hang on the gap, and the coefficient above all on the assumption that electrons and holes have the same relaxation time. At 900 K they hold only for a perfect crystal, since a real one's defects can outnumber so few carriers. At 300 and 600 K so few carriers cross the gap that they aren't given.", "A null Seebeck coefficient at one doping is where the Fermi level would lie over 0.5 eV beyond the gap, which wasn't calculated.", "The remaining notes are on the crystal's structure and ground state.", "The crystal lies 10 meV per atom above another structure of this formula, one from our own calculations in space group Pbam."]}, "run_times": {"this_property": ["r²SCAN single point, 2 runs (16 atoms): 17 s (24 k-points) and 29 s (90 k-points) on 4 vCPUs (AMD EPYC).", "r²SCAN single point with band energies, 2 runs (16 atoms, 24 k-points): 10 s (bands at 37 k-points) and 13 s (bands at 55 k-points) on 16 vCPUs (AMD EPYC).", "r²SCAN single point with band energies, 3 runs (16 atoms, 24 k-points): from 15 s (bands at 10 k-points) to 24 s (bands at 17 k-points) on 4 vCPUs (AMD EPYC), summing to 61 s.", "r²SCAN+SOC single point with band energies, 3 runs (16 atoms, 24 k-points): from 21 s (bands at 24 k-points) to 2.4 min (bands at 148 k-points) on 16 vCPUs, summing to 3.5 min.", "r²SCAN+SOC single point with band energies, 2 runs (16 atoms, 24 k-points): 1.7 min (bands at 157 k-points) and 2.0 min (bands at 158 k-points) on 16 vCPUs (Intel Xeon).", "BoltzTraP2, band interpolation and Boltzmann transport, 3 runs (16 atoms, 15 bands): from 12 s to 14 s (both of those: 507 irreducible k-points) on 4 vCPUs, summing to 38 s.", "BoltzTraP2, band interpolation and search for valleys (16 atoms, 15 bands, 198 irreducible k-points): 2 s on 4 vCPUs (AMD EPYC).", "Together these used 2.2 vCPU-hours."]}}